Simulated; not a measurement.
{"formula": "NiAgSn2", "space_group": "P-3m1", "property": "Mössbauer parameters", "of": {"nucleus": "119Sn"}, "method": {"name": "r²SCAN", "program": "dft", "known_error": "In our tests its isomer shifts missed 27 measured ones by 0.12 mm/s on average, and its splittings were typically a quarter off, and too large for tin(II)."}, "notes": ["The parameters are for atoms at rest. Velocities are for the γ ray of 23.87 keV. The splitting has the sign of eQVzz, for the excited level's tabulated quadrupole moment Q of −132 mb (Stone, IAEA, INDC(NDS)-0833, 2021).", "The isomer shift is against CaSnO₃ or SnO₂, from the density at the nucleus by a straight line that is fitted to the measured shifts of 27 sites. How well it ranks similar crystals hasn't been tested.", "Spin–orbit coupling is left out, which can move the gradients at and beside Sn. In our tests it moved some heavy elements' by next to nothing, and Bi's in Bi₂Se₃ by over half.", "The remaining notes are on the crystal's structure and ground state.", "r²SCAN puts grey tin, the reference for Sn, about 0.1 eV per atom too far below white tin, the metal (against the real difference in Mehl et al., arXiv:2010.07168). So a metal's formation energy can be about 0.1 eV too high for each Sn atom, as our fit to measured intermetallics also finds, with a wide scatter. That changes its energy above the hull only where elemental Sn is a competing phase."], "values": {"sites": {"Sn": {"isomer_shift_mm_per_s": 1.98, "quadrupole_splitting_mm_per_s": -0.77, "Vzz_1e21_V_per_m2": 9.33, "asymmetry": 0, "Vzz_axis": "along c"}}}, "structure": {"cell": {"a": 4.106, "c": 5.429}, "sites": [["Ni", "1a", 0, 0, 0], ["Ag", "1b", 0, 0, 0.5], ["Sn", "2d", "1/3", "2/3", 0.1992]], "relaxed_in": "r²SCAN", "starting_structure": "a calculated one, made by putting other elements into a structure from the Materials Project or the Crystallography Open Database and relaxing it with the learned potential PET-OMat"}, "ground_state": {"method": "r²SCAN", "program": "dft", "energy_above_hull_meV_per_atom": 41, "magnetic_order": "none"}, "notes_on_the_results": {"notes": ["By Löwdin's projections, Sn's valence shell holds 1.56 s and 2.80 p electrons, of which the p orbital along the axis of Vzz holds 0.88 electrons, and the two across it 0.96 each on average. These counts move charge from anions to cations, so they compare only between sites with like neighbours, and to about 0.03 electron. In our tests an imbalance of under 0.2 electron followed the gradient poorly. In a few test crystals an s electron was worth about +3.6 mm/s of shift, and a p electron −0.4."]}, "run_times": {"this_property": ["r²SCAN single point with electric field gradients, 2 runs (4 atoms): 11 s (6,000 k-points) and 23 s (13,122 k-points) on 16 vCPUs (AMD EPYC).", "r²SCAN single point (4 atoms, 3,072 k-points): 30 s on 4 vCPUs (AMD EPYC).", "Together these used 11 vCPU-minutes."]}}